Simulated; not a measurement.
{"formula": "KGdP4O12", "space_group": "P2_1", "property": "orbital make-up of the electronic states", "method": {"name": "r²SCAN, with Löwdin's projections of the states", "program": "our DFT code", "known_error": "In our tests on 61 crystals, our DFT code and VASP agreed within 0.05 eV on a centre and 1 point on a share nine times in ten, but another choice of orbitals often changes a share by 10 to 60% of itself, and typically moves a centre by 0.1 eV, or by 0.3 for an early metal's d and 0.7 for a metal's p."}, "notes": ["Our DFT code projects the states on free atoms' orbitals, made orthogonal by Löwdin's method, and our own script averages over energy, so counts and shares are approximate.", "A shell's centre is the mean energy of the middle 80% of its filled states, over all its element's atoms, and its marks are the means around their 10% and 90% points. Its count includes its share of the bonds, so a formally empty shell has one too.", "r²SCAN puts Gd's filled 4f states about 3 eV too high, and its empty ones too low.", "Energies are from the valence-band top, and states are counted down to −12 eV, or −17 for K 3p. A shell may have gaps between its marks, so its centre is a mean and needn't be a level. Weight in a distant band can pull a mark far out, and the centre too.", "The shares of the highest filled and the lowest empty state are means over any states that are degenerate with them. Those within 0.3 eV can differ, since a flatter band nearby can outweigh that state.", "The rest of the states lies in shells that aren't named, such as most elements' outer s, or in no orbital, as between the atoms. Most metals' empty p shells aren't projected on, so their neighbours' counts and shares take in part of that weight.", "The d shell of Gd is wide enough to take in part of the neighbours' states, so its weight in the filled states can be too high.", "These states are calculated without spin–orbit coupling, which would split Gd 4f.", "The remaining notes are on the crystal's structure and ground state.", "The gap in r²SCAN is typically 20 to 30% too narrow, by our tests.", "r²SCAN can choose the wrong magnetic order, or give one to a crystal that really has none."], "caution": "Some of these results are doubtful; see the notes after them.", "structure": {"cell": {"a": 7.262, "b": 8.377, "c": 7.925, "beta": 91.75}, "sites": [["K", "2a", 0.2321, -0.0005, 0.28], ["Gd", "2a", 0.2637, 0.3146, 0.7572], ["P", "2a", 0.0644, 0.9388, 0.9033], ["P", "2a", 0.1174, 0.5673, 0.3995], ["P", "2a", 0.4, 0.7332, 0.9003], ["P", "2a", 0.4989, 0.4642, 0.3803], ["O", "2a", 0.0299, 0.7219, 0.3519], ["O", "2a", 0.038, 0.4286, 0.278], ["O", "2a", 0.0714, 0.41, 0.9628], ["O", "2a", 0.1101, 0.5106, 0.5768], ["O", "2a", 0.1818, 0.0831, 0.9272], ["O", "2a", 0.188, 0.7823, 0.8847], ["O", "2a", 0.3261, 0.5774, 0.3431], ["O", "2a", 0.3325, 0.0656, 0.6141], ["O", "2a", 0.4147, 0.5715, 0.8252], ["O", "2a", 0.4669, 0.3634, 0.5316], ["O", "2a", 0.4701, 0.7625, 0.0763], ["O", "2a", 0.4908, 0.3575, 0.2141]], "relaxed_in": "r²SCAN", "starting_structure": "a calculated one from the Materials Project"}, "values": {"filled_shells": {"K 3p": {"electrons_per_atom": 6.0, "centre_eV": -10.76, "lower_mark_eV": -10.9, "upper_mark_eV": -10.6}, "Gd 5d": {"electrons_per_atom": 1.1, "centre_eV": -3.66, "lower_mark_eV": -5.9, "upper_mark_eV": -1.1}, "Gd 4f": {"electrons_per_atom": 7.0, "centre_eV": -2.1, "lower_mark_eV": -2.5, "upper_mark_eV": -1.6}, "P 3p": {"electrons_per_atom": 1.1, "centre_eV": -5.7, "lower_mark_eV": -10.2, "upper_mark_eV": -1.9}, "O 2p": {"electrons_per_atom": 5.0, "centre_eV": -2.85, "lower_mark_eV": -7.1, "upper_mark_eV": -0.6}}, "shares_within_0.3_eV_of_the_valence_band_top_percent": {"O 2p": 97, "P 3p": 1, "the rest": 2}, "shares_within_0.3_eV_of_the_conduction_band_bottom_percent": {"Gd 4f": 98, "O 2p": 1, "the rest": 1}, "shares_of_the_highest_filled_state_percent": {"O 2p": 97, "P 3p": 1, "the rest": 1}, "shares_of_the_lowest_empty_state_percent": {"Gd 4f": 99, "the rest": 1}, "other_spins_edge_below_the_valence_band_top_eV": 0.01, "other_spins_edge_above_the_conduction_band_bottom_eV": 1.16, "top_and_bottom_have_opposite_spins": true}, "ground_state": {"method": "r²SCAN", "program": "our DFT code", "energy_above_hull_meV_per_atom": 0, "magnetic_order": "ferromagnetic", "kind_of_order_is_decided_in_this_method": false}, "notes_on_the_results": {"notes": ["What a shell has below the lowest energy that is counted, as in the 2s bands of N, O and F, is left out, so its count can be short. That limit may run through a band here, so the marks and centres of P 3p may depend on it.", "The highest energy at which K 3p holds most of the states is −10.61 eV, with no empty range between that and the next filled states.", "The remaining notes are on the crystal's structure and ground state.", "The magnetic order is undecided, since the lowest states are too close to rank with confidence."]}, "run_times": {"this_property": ["Our DFT code, r²SCAN single point with density of states (36 atoms, 48 k-points, 392-point k-mesh for the density of states, spin-polarised): 5.5 min on 16 vCPUs (AMD EPYC)."]}}